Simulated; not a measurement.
{"formula": "Cd3Sc2Ge3O12", "space_group": "Ia-3d", "property": "effective masses", "method": {"name": "r²SCAN without spin–orbit coupling or phonons, as the bare bands' conductivity masses, averaged over each edge's carriers at 300 K", "program": "The DFT code and BoltzTraP2 26.3.1", "known_error": "We have no test on bands as narrow as its holes', whose masses depend strongly on the functional, and whose real carriers often hop as small polarons, while in our tests the electrons' masses of 12 semiconductors were 8% off HSE06's."}, "notes": ["The distance to the next band is the least at one k-point, among the states within 0.1 eV of the edge.", "Coordinates of k are in the reciprocal axes of the conventional cell.", "The remaining notes are on the crystal's structure and ground state.", "The gap in r²SCAN is typically 20 to 30% too narrow, by our tests."], "structure": {"cell": {"a": 12.473}, "sites": [["Cd", "24c", 0.125, 0, 0.25], ["Sc", "16a", 0, 0, 0], ["Ge", "24d", 0.375, 0, 0.25], ["O", "96h", 0.034, 0.0526, 0.6557]], "relaxed_in": "r²SCAN", "starting_structure": "a measured one from the Crystallography Open Database"}, "values": {"electron_mass_mₑ": 0.34, "electron_density_of_states_mass_mₑ": 0.33, "effective_density_of_conduction_states_at_300_K_per_cm3": 4.8e+18, "conduction_bottom_at": "Γ", "distance_to_the_next_conduction_band_eV": 1.97, "hole_mass_mₑ": 11, "hole_density_of_states_mass_mₑ": 17, "effective_density_of_valence_states_at_300_K_per_cm3": 1.8e+21, "valence_top_at": "near k = (0.59, 0.35, 0.35)", "distance_to_the_next_valence_band_eV": 0.0}, "ground_state": {"method": "r²SCAN", "program": "dft", "energy_above_hull_meV_per_atom": 0, "magnetic_order": "none"}, "run_times": {"this_property": ["r²SCAN single point with band energies, 8 runs (80 atoms, 3×3×3 k-mesh): from 20 s (bands at 1 k-point) to 8.0 min (bands at 320 k-points) on 16 vCPUs (Intel Xeon), summing to 23 min.", "BoltzTraP2, band interpolation and Boltzmann transport (80 atoms, 21 bands, 106 irreducible k-points): 6 s on 4 vCPUs (Intel Xeon).", "Together these used 6.1 vCPU-hours."]}}